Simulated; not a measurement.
{"material": "Cd(0001) on VC(001) (rock salt structure)", "family": "metal films on conducting carbides and nitrides", "design": {"metal": "Cd(0001)", "substrate": "VC(001)"}, "interface": "Cd(0001) on VC(001) (rock salt structure)", "metal_structure": "hcp", "model": "A clean film on a clean face, at 0 K. It is strained to a common cell with at least six of its atoms to a layer, and never to a smaller one or a multiple of that, even where the two lattices match, so it usually meets the face at many different sites. The work of adhesion is the work to part them, or twice the metal's surface energy if that is less. The contact angle follows from it by the Young–Dupré equation.", "method": "r²SCAN+rVV10 with PAW at 450 eV, in the DFT code. The learned potential PET-MAD searched for the face's reconstruction and the film's placing, and DFT relaxed the lowest that it found, with the ceramic's lower half held and the film's outer layers rigid. There is no dipole correction. Each material's crystal and surface energy, and an insulator's band edges, were calculated once beforehand, and aren't among this design's timed runs.", "check_against_measurements": {"summary": "The work of adhesion was compared with published wetting, mostly read at second hand (Samsonov 1980, Xiao 1996, Nicholas 1998, Frage 2002, and others). Nearly all is of liquid drops, whose works were divided by 0.78, the median ratio of the liquids' measured tensions to the calculated surface energies. Only six pairs on these crystals were scored, too few for a verdict. Changes between Ag, Cu, Co and Ni on TiN were 0.89 J/m² off, against 1.68 for predicting none. The one change of substrate was 2.7 J/m² off, against a single doubtful angle for Co on ZrN, so the least change is supported only for a change of metal. On TiN and TiC, Ag, Cu, Co and Sn came out 0.5 to 1.2 J/m² too high. Pairs that reacted in the laboratory or were disputed were left out, though some are allowed here, such as Co on TiC. The angle was not scored, and the height is unchecked. Those six are all on the rock salt structure. Two that were found later, Cu on Mo₂C and Ag on Ti₂SnC, were missed by 0.1 and 0.2 J/m². The second was calculated to wet fully, so its value is just twice silver's surface energy. The other structures are unchecked, as are films of Sb, Bi and compounds.", "properties": {"work of adhesion": {"bar": "missed, with an error in a change of 1.30 J/m² where at most 0.45 was allowed, on 4 independent changes where 8 were needed", "least_change_taken_as_resolved": "1.5 J/m²"}}}, "work_of_adhesion_J_per_m2": 0.92, "work_to_part_J_per_m2": 1.03, "work_to_part_before_sides_relax_J_per_m2": 1.07, "work_to_part_by_PET_MAD_J_per_m2": 0.48, "given_back_as_sides_relax_J_per_m2": {"film": 0.03, "ceramic": 0.01}, "contact_angle_degrees": 0, "metal_surface_energy_J_per_m2": 0.46, "ceramic_surface_energy_mean_of_both_faces_J_per_m2": 1.71, "first_layer_above_highest_ceramic_atom_angstrom": 2.65, "first_layer_to_nearest_ceramic_atom": {"Cd–C": {"least_angstrom": 2.45, "mean_angstrom": 2.88, "film_atoms": 12, "film_atoms_near_the_least": 4, "near_means_within_angstrom": 0.35}, "Cd–V": {"least_angstrom": 3.02, "mean_angstrom": 3.1, "film_atoms": 12, "film_atoms_near_the_least": 12, "near_means_within_angstrom": 0.35}}, "in_the_top_angstrom_of_a_cell_of_the_bare_face": "1 C and 1 V", "area_angstrom2": 94.2, "film_principal_strains": [0.0433, -0.0144], "angle_as_laid_between_film_shortest_in_plane_bond_and_face_shortest_repeat_degrees": 14.0, "k_mesh": [3, 3, 1], "structure_relaxed_by_PET_MAD": {"cell_angstrom": [[2.926, 8.779, 0.0], [-8.779, 5.852, 0.0], [0.0, 0.0, 28.477]], "elements": ["C", "C", "C", "C", "C", "C", "C", "C", "C", "C", "C", "V", "V", "V", "V", "V", "V", "V", "V", "V", "V", "V", "C", "C", "C", "C", "C", "C", "C", "C", "C", "C", "C", "V", "V", "V", "V", "V", "V", "V", "V", "V", "V", "V", "C", "C", "C", "C", "C", "C", "C", "C", "C", "C", "C", "V", "V", "V", "V", "V", "V", "V", "V", "V", "V", "V", "C", "C", "C", "C", "C", "C", "C", "C", "C", "C", "C", "V", "V", "V", "V", "V", "V", "V", "V", "V", "V", "V", "Cd", "Cd", "Cd", "Cd", "Cd", "Cd", "Cd", "Cd", "Cd", "Cd", "Cd", "Cd", "Cd", "Cd", "Cd", "Cd", "Cd", "Cd", "Cd", "Cd", "Cd", "Cd", "Cd", "Cd", "Cd", "Cd", "Cd", "Cd", "Cd", "Cd", "Cd", "Cd", "Cd", "Cd", "Cd", "Cd", "Cd", "Cd", "Cd", "Cd", "Cd", "Cd", "Cd", "Cd", "Cd", "Cd", "Cd", "Cd"], "positions_angstrom": [[-4.39, 7.315, 5.5], [-4.39, 10.241, 5.5], [-4.39, 13.168, 5.5], [-1.464, 4.389, 5.5], [-1.464, 7.315, 5.5], [-1.464, 10.241, 5.5], [-4.39, 4.389, 5.5], [-7.316, 7.315, 5.5], [1.462, 4.389, 5.5], [1.462, 7.315, 5.5], [-1.464, 1.463, 5.5], [-5.853, 5.852, 5.676], [-5.853, 8.778, 5.676], [-5.853, 11.704, 5.676], [-2.927, 2.926, 5.676], [-2.927, 5.852, 5.676], [-2.927, 8.778, 5.676], [-2.927, 11.704, 5.676], [2.926, 8.778, 5.676], [-0.0, 2.926, 5.676], [-0.0, 5.852, 5.676], [-0.0, 8.778, 5.676], [-5.852, 5.852, 7.616], [-5.852, 8.779, 7.616], [-5.852, 11.705, 7.616], [-2.926, 2.926, 7.616], [-2.926, 5.852, 7.616], [-2.926, 8.779, 7.616], [-2.926, 11.705, 7.616], [-0.0, 0.0, 7.616], [0.0, 2.926, 7.616], [0.0, 5.852, 7.616], [0.0, 8.779, 7.616], [-4.389, 7.316, 7.616], [-4.389, 10.242, 7.616], [-4.389, 13.168, 7.616], [-1.463, 4.389, 7.616], [-1.463, 7.316, 7.616], [-1.463, 10.242, 7.616], [-4.389, 4.389, 7.616], [-7.316, 7.316, 7.616], [1.463, 4.389, 7.616], [1.463, 7.316, 7.616], [-1.463, 1.463, 7.616], [-4.39, 7.309, 9.681], [-4.389, 10.235, 9.676], [-4.388, 13.165, 9.682], [-1.46, 4.386, 9.688], [-1.464, 7.314, 9.68], [-1.463, 10.244, 9.676], [-4.389, 4.39, 9.683], [-7.319, 7.314, 9.689], [1.465, 4.389, 9.683], [1.463, 7.313, 9.671], [-1.464, 1.458, 9.683], [-5.864, 5.844, 9.661], [-5.85, 8.768, 9.641], [-5.842, 11.718, 9.646], [-2.93, 2.94, 9.645], [-2.914, 5.855, 9.664], [-2.918, 8.771, 9.654], [-2.935, 11.714, 9.656], [0.013, -0.014, 9.648], [-0.003, 2.93, 9.645], [-0.016, 5.865, 9.649], [-0.012, 8.768, 9.648], [-5.858, 5.849, 11.827], [-5.856, 8.773, 11.843], [-5.862, 11.691, 11.798], [-2.926, 2.927, 11.841], [-2.924, 5.853, 11.82], [-2.919, 8.783, 11.83], [-2.938, 11.693, 11.83], [2.918, 8.779, 11.836], [-0.001, 2.925, 11.824], [0.007, 5.853, 11.838], [0.009, 8.79, 11.8], [-4.39, 7.317, 11.624], [-4.4, 10.236, 11.617], [-4.403, 13.142, 11.643], [-1.443, 4.372, 11.638], [-1.454, 7.337, 11.638], [-1.458, 10.243, 11.618], [-4.395, 4.383, 11.632], [-7.339, 7.327, 11.637], [1.469, 4.391, 11.62], [1.465, 7.316, 11.613], [-1.467, 1.451, 11.619], [-5.813, 21.404, 14.295], [-3.882, 19.362, 14.972], [-2.019, 17.262, 14.334], [-8.771, 20.693, 14.248], [-6.769, 18.541, 14.775], [-4.82, 16.377, 14.917], [-2.91, 14.253, 14.264], [-9.636, 17.728, 14.315], [-7.766, 15.621, 14.94], [-5.857, 13.525, 14.354], [-0.924, 20.141, 14.449], [-7.806, 23.623, 14.392], [-7.382, 22.002, 17.176], [-5.44, 19.863, 17.523], [-3.397, 17.635, 17.528], [-1.517, 15.435, 17.1], [-8.386, 19.108, 17.399], [-6.38, 16.926, 17.54], [-4.409, 14.678, 17.461], [-2.457, 12.516, 17.101], [-9.351, 16.164, 17.486], [-4.444, 22.718, 17.431], [-2.423, 20.596, 17.396], [-0.518, 18.35, 17.274], [-5.78, 21.504, 20.192], [-3.829, 19.309, 20.192], [-1.878, 17.115, 20.192], [-8.706, 20.772, 20.192], [-6.755, 18.578, 20.192], [-4.804, 16.383, 20.192], [-2.854, 14.188, 20.192], [-9.682, 17.846, 20.192], [-7.731, 15.652, 20.192], [-5.78, 13.457, 20.192], [-0.903, 20.041, 20.192], [-7.731, 23.699, 20.192], [-7.406, 21.992, 22.977], [-5.455, 19.797, 22.977], [-3.504, 17.602, 22.977], [-1.553, 15.408, 22.977], [-8.381, 19.066, 22.977], [-6.43, 16.871, 22.977], [-4.479, 14.676, 22.977], [-2.528, 12.482, 22.977], [-9.356, 16.139, 22.977], [-4.479, 22.723, 22.977], [-2.528, 20.529, 22.977], [-0.578, 18.334, 22.977]]}, "structure_relaxed_by_DFT": {"cell_angstrom": [[2.926, 8.779, 0.0], [-8.779, 5.852, 0.0], [0.0, 0.0, 28.477]], "elements": ["C", "C", "C", "C", "C", "C", "C", "C", "C", "C", "C", "V", "V", "V", "V", "V", "V", "V", "V", "V", "V", "V", "C", "C", "C", "C", "C", "C", "C", "C", "C", "C", "C", "V", "V", "V", "V", "V", "V", "V", "V", "V", "V", "V", "C", "C", "C", "C", "C", "C", "C", "C", "C", "C", "C", "V", "V", "V", "V", "V", "V", "V", "V", "V", "V", "V", "C", "C", "C", "C", "C", "C", "C", "C", "C", "C", "C", "V", "V", "V", "V", "V", "V", "V", "V", "V", "V", "V", "Cd", "Cd", "Cd", "Cd", "Cd", "Cd", "Cd", "Cd", "Cd", "Cd", "Cd", "Cd", "Cd", "Cd", "Cd", "Cd", "Cd", "Cd", "Cd", "Cd", "Cd", "Cd", "Cd", "Cd", "Cd", "Cd", "Cd", "Cd", "Cd", "Cd", "Cd", "Cd", "Cd", "Cd", "Cd", "Cd", "Cd", "Cd", "Cd", "Cd", "Cd", "Cd", "Cd", "Cd", "Cd", "Cd", "Cd", "Cd"], "positions_angstrom": [[-4.39, 7.315, 5.5], [-4.39, 10.241, 5.5], [-4.39, 13.168, 5.5], [-1.464, 4.389, 5.5], [-1.464, 7.315, 5.5], [-1.464, 10.241, 5.5], [-4.39, 4.389, 5.5], [-7.316, 7.315, 5.5], [1.462, 4.389, 5.5], [1.462, 7.315, 5.5], [-1.464, 1.463, 5.5], [-5.853, 5.852, 5.676], [-5.853, 8.778, 5.676], [-5.853, 11.704, 5.676], [-2.927, 2.926, 5.676], [-2.927, 5.852, 5.676], [-2.927, 8.778, 5.676], [-2.927, 11.704, 5.676], [2.926, 8.778, 5.676], [-0.0, 2.926, 5.676], [-0.0, 5.852, 5.676], [-0.0, 8.778, 5.676], [-5.852, 5.852, 7.616], [-5.852, 8.779, 7.616], [-5.852, 11.705, 7.616], [-2.926, 2.926, 7.616], [-2.926, 5.852, 7.616], [-2.926, 8.779, 7.616], [-2.926, 11.705, 7.616], [0.0, 0.0, 7.616], [0.0, 2.926, 7.616], [0.0, 5.852, 7.616], [0.0, 8.779, 7.616], [-4.389, 7.316, 7.616], [-4.389, 10.242, 7.616], [-4.389, 13.168, 7.616], [-1.463, 4.389, 7.616], [-1.463, 7.316, 7.616], [-1.463, 10.242, 7.616], [-4.389, 4.389, 7.616], [-7.316, 7.316, 7.616], [1.463, 4.389, 7.616], [1.463, 7.316, 7.616], [-1.463, 1.463, 7.616], [-4.388, 7.315, 9.691], [-4.39, 10.237, 9.696], [-4.392, 13.165, 9.694], [-1.462, 4.389, 9.696], [-1.46, 7.318, 9.694], [-1.464, 10.244, 9.694], [-4.39, 4.39, 9.69], [-7.317, 7.315, 9.697], [1.463, 4.39, 9.699], [1.464, 7.316, 9.694], [-1.464, 1.462, 9.699], [-5.86, 5.851, 9.635], [-5.856, 8.77, 9.628], [-5.85, 11.705, 9.631], [-2.927, 2.929, 9.629], [-2.919, 5.857, 9.636], [-2.921, 8.775, 9.633], [-2.929, 11.705, 9.632], [0.007, -0.001, 9.632], [0.001, 2.924, 9.628], [-0.006, 5.857, 9.632], [-0.005, 8.78, 9.632], [-5.855, 5.846, 11.782], [-5.853, 8.772, 11.795], [-5.859, 11.695, 11.771], [-2.928, 2.93, 11.792], [-2.925, 5.855, 11.775], [-2.919, 8.78, 11.777], [-2.936, 11.697, 11.777], [2.925, 8.778, 11.787], [0.0, 2.928, 11.8], [0.003, 5.856, 11.786], [0.009, 8.789, 11.77], [-4.387, 7.319, 11.624], [-4.398, 10.23, 11.626], [-4.404, 13.149, 11.632], [-1.458, 4.387, 11.625], [-1.447, 7.333, 11.635], [-1.46, 10.249, 11.627], [-4.397, 4.383, 11.623], [-7.32, 7.316, 11.626], [1.459, 4.387, 11.624], [1.467, 7.32, 11.628], [-1.457, 1.468, 11.626], [-5.816, 21.43, 14.319], [-3.87, 19.312, 14.691], [-1.952, 17.161, 14.41], [-8.765, 20.702, 14.217], [-6.772, 18.535, 14.608], [-4.832, 16.388, 14.674], [-2.927, 14.204, 14.236], [-9.689, 17.764, 14.343], [-7.742, 15.624, 14.677], [-5.846, 13.462, 14.367], [-0.944, 20.067, 14.453], [-7.777, 23.643, 14.394], [-7.352, 22.07, 17.135], [-5.417, 19.896, 17.253], [-3.41, 17.664, 17.266], [-1.49, 15.461, 17.1], [-8.354, 19.146, 17.2], [-6.356, 16.968, 17.291], [-4.405, 14.716, 17.225], [-2.469, 12.538, 17.091], [-9.303, 16.225, 17.241], [-4.418, 22.787, 17.232], [-2.458, 20.602, 17.191], [-0.505, 18.39, 17.19], [-5.797, 21.517, 19.943], [-3.846, 19.322, 19.943], [-1.895, 17.128, 19.943], [-8.723, 20.786, 19.943], [-6.772, 18.591, 19.943], [-4.821, 16.396, 19.943], [-2.87, 14.202, 19.943], [-9.698, 17.859, 19.943], [-7.748, 15.665, 19.943], [-5.797, 13.47, 19.943], [-0.92, 20.054, 19.943], [-7.748, 23.712, 19.943], [-7.422, 22.005, 22.729], [-5.472, 19.81, 22.729], [-3.521, 17.615, 22.729], [-1.57, 15.421, 22.729], [-8.398, 19.078, 22.729], [-6.447, 16.884, 22.729], [-4.496, 14.689, 22.729], [-2.545, 12.494, 22.729], [-9.373, 16.152, 22.729], [-4.496, 22.736, 22.729], [-2.545, 20.542, 22.729], [-0.594, 18.347, 22.729]]}, "work_of_adhesion_is_capped": "The calculated work to part is larger than the metal's own work of cohesion, so the work of adhesion is the latter. The work to part is the interface's, and a margin of under about 0.1 J/m² doesn't settle which would break first.", "run_times": ["search of a film's placings with PET-MAD (136 atoms): 44 s on 16 vCPUs (AMD EPYC).", "r²SCAN+rVV10 relaxation of a slab, 5 runs (48 to 136 atoms): 56 to 634 s each on 16 vCPUs (AMD EPYC, Intel Xeon)."]}